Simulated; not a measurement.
{"formula": "RbLiHfSe3", "space_group": "P2_1/m", "property": "band gap", "method": {"name": "HSE06, without phonons or spin–orbit coupling, but for the values that name the coupling", "program": "dft", "known_error": "In our tests on 150 semiconductors to which it gave 1 to 4 eV, HSE06 missed the measured gap by 0.3 eV on average, and was up to about 1 eV too narrow in ionic ones."}, "notes": ["The change that spin–orbit coupling makes to the gap is from HSE06 made self-consistent with it.", "In our tests on 16 gaps under 4 eV, HSE06 with the coupling was 0.2 eV narrower than measured on average, and it can be 1 eV narrower in an ionic crystal."], "values": {"band_gap_eV": 1.9, "gap_type": "direct", "valence_top_at": "Γ", "conduction_bottom_at": "Γ", "least_direct_gap_eV": 1.9, "band_gap_with_spin_orbit_eV": 1.77, "least_direct_gap_with_spin_orbit_eV": 1.77}, "structure": {"cell": {"a": 8.928, "b": 3.952, "c": 9.607, "beta": 110.25}, "sites": [["Rb", "2e", 0.2224, 0.25, 0.2624], ["Li", "2e", 0.0755, 0.25, 0.6016], ["Hf", "2e", 0.68, 0.25, 0.1551], ["Se", "2e", 0.1291, 0.25, 0.8735], ["Se", "2e", 0.5323, 0.25, 0.8525], ["Se", "2e", 0.7787, 0.25, 0.4412]], "relaxed_in": "r²SCAN+rVV10", "starting_structure": "a calculated one from the Alexandria database"}, "ground_state": {"method": "r²SCAN+rVV10", "program": "dft", "energy_above_hull_meV_per_atom": 0, "band_gap_eV": 1.46, "band_gap_with_spin_orbit_eV": 1.34, "magnetic_order": "none"}, "run_times": {"this_property": ["HSE06 single point with band energies (12 atoms, 48 k-points, bands at 3 k-points): 38 s on 16 vCPUs (Intel Xeon).", "HSE06 single point (12 atoms, 18 k-points): 16 s on 16 vCPUs (Intel Xeon).", "HSE06+SOC single point (12 atoms, 18 k-points): 2.5 min on 16 vCPUs (Intel Xeon).", "Together these used 54 vCPU-minutes."]}}